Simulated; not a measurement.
{"formula": "LiBr", "space_group": "Fm-3m", "property": "the optical frequencies, with the atoms that move in each", "method": {"name": "lattice dynamics at Γ, starting from the crystal as relaxed in LAK", "program": "VASP 6.6.1", "run_in": "LAK", "as_run": ["VASP left the PAW compensation charge out of the functional (LNOAUGXC), except in each run's rough start in PBEsol.", "VASP calculated the vibrations at Γ from displacements in LAK, for the relaxed crystal."], "in_general": "The harmonic frequencies at the zone centre of the primitive cell are calculated in the ground state's own method and magnetic order, for a metal or an insulator. They leave out the longitudinal shift, anharmonicity and the rest of the zone, so they can't show that a crystal is stable. Against 15 or more crystals' measurements, r²SCAN's and HSE06's highest frequency was typically 2 or 3% off, more if soft. Our DFT code gives the force constants, or VASP the forces on displaced atoms, from which our own scripts take them. The scripts impose the crystal's symmetry and the acoustic sum rule, and find the modes."}, "notes": ["VASP calculated the vibrations at Γ from displacements in LAK, for the relaxed crystal."], "structure": {"cell": {"a": 5.518}, "sites": [["Li", "4a", 0, 0, 0], ["Br", "4b", 0.5, 0.5, 0.5]], "relaxed_in": "LAK", "starting_structure": "a measured one from the Crystallography Open Database"}, "values": {"lowest_optical_vibration_at_Γ_in_cm⁻¹": 126, "highest_vibration_at_Γ_without_the_longitudinal_shift_in_cm⁻¹": 126}, "notes_on_the_results": {"notes": ["Optical vibrations at Γ in cm⁻¹: 126 (×3). Its kinetic energy is 92% Li. In a polar crystal these are the transverse frequencies.", "Each element's frequency in cm⁻¹, if one of its atoms moved in every primitive cell, all in step, with the other atoms held, as a root mean square over sites and directions: Li 121 and Br 36. That leaves out the forces between an atom and its own copies, the nearest 3.9 Å away, so an atom that moved alone could be far faster. The root mean square of all the frequencies at Γ, with the three acoustic ones as zero, is 89 cm⁻¹.", "VASP left the PAW compensation charge out of the functional (LNOAUGXC), except in each run's rough start in PBEsol. The crystal was first relaxed again with that setting, which made its volume 0.7% larger. This calculation doesn't test the error that LNOAUGXC itself brings."]}, "run_times": {"this_calculation": ["VASP, LAK single point, 2 runs (2 atoms): 56 s (5×5×5 k-mesh, light settings) and 2.0 min (8×8×8 k-mesh) on 4 vCPUs (AMD EPYC).", "The learned potential PET-OMat, finite-difference Hessian to precondition DFT's relaxation (2 atoms): 11 s on 4 vCPUs (AMD EPYC).", "VASP, LAK relaxation (2 atoms, 5×5×5 k-mesh, 3 steps): 5.9 min on 4 vCPUs (Intel Xeon).", "VASP, LAK single point with band energies (2 atoms, 6×6×6 k-mesh, bands at 77 k-points): 2.6 min on 4 vCPUs (AMD EPYC).", "VASP, LAK forces in one displaced cell for Γ phonons, 2 runs (2 atoms, 6×6×6 k-mesh): 2.4 to 2.5 min each on 4 vCPUs (AMD EPYC).", "Together these used 66 vCPU-minutes."]}}